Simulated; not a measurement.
{"material": "TiN on H-terminated diamond(111)", "family": "contacts to diamond", "design": {"semiconductor": "diamond", "face": "(111)", "contact": "TiN", "termination": "H"}, "name": "TiN on H-terminated diamond(111)", "semiconductor": "diamond", "semiconductor_face": "(111)", "contact": "TiN", "contact_structure": "rock salt", "contact_space_group": "Fm-3m", "spin": "none, so any magnetic order is left out", "terminating_element": "H", "segregated_element": null, "method": "Periodic cells of alternating semiconductor and contact, each with two interfaces and its own orientation of the contact, which takes the strain. The learned potential PET-MAD chose each cell's endings and arrangement. Our DFT code then relaxed all but the semiconductor's middle in r²SCAN (PAW, 480 eV). A barrier joins r²SCAN's Fermi level to the bulk's HSE06 band edges through the electrostatic potential in that middle, with spin–orbit coupling in the valence edge. It and the interface energy are means of the cell's two interfaces. The interface energy is against the bulk semiconductor and the strained contact, whose strain energy is the learned potential's, at the chemical potentials given, which are in the middle of any range that is left free, and against the pure element for any added atoms. That with no reservoir has each cell at the potentials that favour it least, of those that the two crystals allow. A relaxation has settled once its forces are under 0.12 eV/Å and the next step promises under 0.03 eV, or once they are under 0.35 eV/Å and two steps have gained under 0.03 eV.", "check_against_measurements": {"summary": "This method failed its comparison with measurements on such contacts. Against published hole barriers of 38 contacts on bare or terminated diamond, it was 0.62 eV off (root mean square), and 0.31 eV too high on average. The difference between two contacts or terminations was 0.66 eV off, which ties with the 0.67 eV of predicting none. Compounds and interface energies are unchecked. That comparison came before terminated faces were made to keep their order, and a rerun of most of those cases was no better. The calculated gap is 5.30 eV, against a measured 5.47 (as quoted by Baumann and Nemanich, Journal of Applied Physics 83, 2072, 1998). So these values are this method's, and aren't known to be a real contact's.", "properties": {}}, "notes": ["with one cell, the barrier is that of the arrangement found, and another search could give a different one", "every interface is clean and at 0 K; the search lets the outer 3 to 4 Å of each crystal mix, which for a reactive metal can take up most or all of the contact, as that may be only 11 Å thick", "the search is short and can miss the lowest arrangement, and the barriers have no image lowering or band bending", "the k-mesh is shifted to leave out the zone's centre, so states at a band's very edge aren't sampled; a negative barrier means that the Fermi level lies in the band, and its size is rough", "VASP supplied the band edges' small steps from the k-mesh to the true extrema, and the spin–orbit shift", "each face has one terminating atom for each of its outer atoms, and the search favoured arrangements that keep that layer on it under the contact"], "electron_barrier_eV": 3.91, "hole_barrier_eV": 1.39, "hse06_band_gap_eV": 5.3, "interface_energy_J_per_m2": 0.54, "interface_energy_with_no_reservoir_J_per_m2": 0.54, "values_are": "means over the cells", "cells_without_a_result": 0, "barrier_standard_error_eV": 0.14, "barrier_standard_error_is": "from the 0.14 eV by which such a contact's cells usually scatter", "chemical_potentials_against_the_elements_eV": {"C": 0.0, "Ti": -1.95, "N": -1.95}, "cells": [{"contact_face": "(100)", "contact_strains_percent": [3.0, -0.9], "area_angstrom2": 27.4, "formula": "C100H10N21Ti21", "electron_barrier_eV": 3.91, "hole_barrier_eV": 1.39, "interface_energy_J_per_m2": 0.54, "k_mesh": [6, 4, 1], "largest_force_eV_per_angstrom": 0.25, "relaxation_settled": true, "thickest_mixed_layer_angstrom": 0.0, "contact_atoms": 42, "contact_atoms_over_3.6_angstrom_from_the_semiconductors": 42, "structure_from_the_learned_potential": {"lattice_angstrom": [[0.0, 4.361, 0.0], [-6.294, -2.18, 0.0], [1.552, 0.554, 40.097]], "species": ["N", "N", "N", "Ti", "Ti", "Ti", "Ti", "Ti", "Ti", "N", "N", "N", "H", "H", "H", "H", "H", "C", "C", "C", "C", "C", "C", "C", "C", "C", "C", "C", "C", "C", "C", "C", "C", "C", "C", "C", "C", "C", "C", "C", "C", "C", "C", "C", "C", "C", "C", "C", "C", "C", "C", "C", "C", "C", "C", "C", "C", "C", "C", "C", "C", "C", "C", "C", "C", "C", "C", "C", "C", "C", "C", "C", "C", "C", "C", "C", "C", "C", "C", "C", "C", "C", "C", "C", "C", "C", "C", "C", "C", "C", "C", "C", "C", "C", "C", "C", "C", "C", "C", "C", "C", "C", "C", "C", "C", "C", "C", "C", "C", "C", "C", "C", "C", "C", "C", "C", "C", "H", "H", "H", "H", "H", "N", "N", "N", "Ti", "Ti", "Ti", "Ti", "Ti", "Ti", "N", "N", "N", "N", "N", "N", "Ti", "Ti", "Ti", "N", "N", "N", "Ti", "Ti", "Ti", "N", "N", "N", "Ti", "Ti", "Ti"], "cartesian_positions_angstrom": [[-5.375, 2.227, -16.901], [-3.278, 0.047, -16.901], [-1.179, 2.227, -16.9], [-5.377, 0.049, -16.926], [-3.278, 2.229, -16.925], [-1.18, 0.049, -16.924], [-3.277, 0.046, -14.925], [-5.375, 2.226, -14.925], [-1.179, 2.226, -14.923], [-3.277, 2.232, -14.757], [-1.179, 0.051, -14.756], [-5.376, 0.051, -14.757], [-1.258, 2.18, -11.6], [-2.514, -0.001, -11.606], [-3.777, 2.182, -11.6], [-6.292, -2.179, -11.602], [-5.03, 0.0, -11.604], [-1.258, 2.179, -10.496], [-2.516, 0.001, -10.503], [-3.776, 2.182, -10.499], [-6.29, -2.179, -10.499], [-5.035, 0.002, -10.504], [-2.517, 2.909, -10.016], [-6.294, 0.728, -10.016], [-1.256, 0.725, -10.017], [-3.775, 0.727, -10.016], [-5.033, -1.452, -10.015], [-2.515, 2.909, -8.471], [-6.295, 0.727, -8.473], [-3.773, 0.73, -8.472], [-1.256, 0.731, -8.471], [-5.031, -1.455, -8.471], [-6.29, -0.726, -7.958], [-3.774, -0.723, -7.958], [-2.516, 1.455, -7.959], [-1.257, 3.638, -7.96], [-5.035, 1.451, -7.958], [-3.775, -0.73, -6.418], [-1.259, 3.636, -6.419], [-6.292, -0.724, -6.417], [-5.035, 1.454, -6.418], [-2.517, 1.453, -6.418], [-1.259, 2.181, -5.904], [-6.294, -2.179, -5.907], [-2.519, -0.002, -5.905], [-3.776, 2.179, -5.904], [-5.03, 0.001, -5.906], [-1.258, 2.184, -4.363], [-2.517, 0.001, -4.365], [-3.775, 2.181, -4.364], [-0.001, 0.0, -4.367], [-5.037, -0.0, -4.365], [-5.036, -1.455, -3.852], [-2.517, 2.909, -3.852], [-3.777, 0.727, -3.852], [0.001, 2.909, -3.851], [-1.258, 0.73, -3.853], [-5.036, -1.454, -2.313], [-2.518, 2.907, -2.313], [-3.777, 0.727, -2.313], [0.0, 2.907, -2.313], [-1.259, 0.727, -2.313], [-3.777, -0.727, -1.799], [-1.259, 3.634, -1.799], [-2.518, 1.454, -1.799], [-5.036, 1.454, -1.799], [0.0, 1.454, -1.799], [-3.777, -0.727, -0.257], [-1.259, 3.634, -0.257], [-2.518, 1.454, -0.257], [-5.036, 1.454, -0.257], [0.0, 1.454, -0.257], [-2.518, 0.0, 0.257], [0.0, 4.361, 0.257], [-1.259, 2.18, 0.257], [-3.777, 2.18, 0.257], [-5.036, 0.0, 0.257], [-2.518, 0.0, 1.799], [0.0, 4.361, 1.799], [-1.259, 2.18, 1.799], [-3.777, 2.18, 1.799], [-5.036, 0.0, 1.799], [-1.259, 0.727, 2.313], [-5.036, -1.454, 2.313], [0.0, 2.907, 2.313], [-2.518, 2.907, 2.313], [-3.777, 0.727, 2.313], [-1.262, 0.724, 3.852], [-5.038, -1.454, 3.852], [-0.002, 2.906, 3.852], [-2.522, 2.904, 3.852], [-3.78, 0.726, 3.852], [-2.52, 1.451, 4.366], [-1.262, 3.631, 4.364], [-5.038, 1.453, 4.365], [-3.779, -0.728, 4.366], [-6.298, -0.728, 4.362], [-2.522, 1.448, 5.908], [-1.264, 3.631, 5.906], [-5.044, 1.448, 5.906], [-3.782, -0.735, 5.907], [-0.006, 1.452, 5.904], [-2.524, -0.006, 6.42], [-3.783, 2.172, 6.418], [-5.039, -0.006, 6.42], [-1.264, 2.177, 6.42], [-6.301, 2.179, 6.42], [-2.524, -0.006, 7.964], [-3.785, 2.177, 7.961], [-5.042, -0.006, 7.965], [-1.266, 2.173, 7.966], [-6.302, -2.189, 7.966], [-3.783, 0.723, 8.446], [-6.301, 0.719, 8.45], [-2.525, 2.901, 8.447], [-1.266, 0.72, 8.448], [-5.044, -1.46, 8.448], [-3.784, 0.72, 9.546], [-2.523, 2.903, 9.549], [-6.298, 0.722, 9.555], [-5.042, -1.463, 9.55], [-1.263, 0.722, 9.553], [-3.826, 0.599, 12.572], [-5.924, -1.581, 12.573], [-1.728, 2.78, 12.573], [-3.827, 2.776, 12.74], [-5.926, 0.597, 12.74], [-1.728, 0.597, 12.74], [-5.927, -1.583, 14.738], [-1.73, 2.778, 14.738], [-3.828, 0.598, 14.739], [-5.925, 0.597, 14.716], [-1.729, 0.597, 14.716], [-3.827, 2.777, 14.716], [-5.924, -1.581, 16.856], [-3.826, 0.599, 16.856], [-1.728, 2.779, 16.856], [-1.729, 0.6, 16.819], [-5.926, 0.6, 16.819], [-3.827, 2.781, 16.819], [-5.923, 0.6, 18.956], [-3.825, 2.78, 18.956], [-1.727, 0.6, 18.956], [-1.728, 2.781, 18.958], [-5.924, -1.58, 18.958], [-3.826, 0.601, 18.957], [-5.922, -1.58, 21.057], [-3.824, 0.6, 21.057], [-1.726, 2.781, 21.057], [-1.727, 0.602, 21.097], [-5.924, 0.602, 21.097], [-3.826, 2.782, 21.096]]}, "structure_relaxed_in_r2scan": {"lattice_angstrom": [[0.0, 4.361, 0.0], [-6.294, -2.18, 0.0], [1.552, 0.554, 39.912]], "species": ["N", "N", "N", "Ti", "Ti", "Ti", "Ti", "Ti", "Ti", "N", "N", "N", "H", "H", "H", "H", "H", "C", "C", "C", "C", "C", "C", "C", "C", "C", "C", "C", "C", "C", "C", "C", "C", "C", "C", "C", "C", "C", "C", "C", "C", "C", "C", "C", "C", "C", "C", "C", "C", "C", "C", "C", "C", "C", "C", "C", "C", "C", "C", "C", "C", "C", "C", "C", "C", "C", "C", "C", "C", "C", "C", "C", "C", "C", "C", "C", "C", "C", "C", "C", "C", "C", "C", "C", "C", "C", "C", "C", "C", "C", "C", "C", "C", "C", "C", "C", "C", "C", "C", "C", "C", "C", "C", "C", "C", "C", "C", "C", "C", "C", "C", "C", "C", "C", "C", "C", "C", "H", "H", "H", "H", "H", "N", "N", "N", "Ti", "Ti", "Ti", "Ti", "Ti", "Ti", "N", "N", "N", "N", "N", "N", "Ti", "Ti", "Ti", "N", "N", "N", "Ti", "Ti", "Ti", "N", "N", "N", "Ti", "Ti", "Ti"], "cartesian_positions_angstrom": [[-5.379, 2.226, -16.78], [-3.28, 0.045, -16.779], [-1.182, 2.226, -16.78], [-5.379, 0.046, -16.819], [-3.281, 2.226, -16.819], [-1.182, 0.046, -16.819], [-3.28, 0.045, -14.799], [-5.379, 2.226, -14.799], [-1.182, 2.226, -14.799], [-3.28, 2.226, -14.656], [-1.182, 0.046, -14.657], [-5.379, 0.046, -14.656], [-1.26, 2.182, -11.626], [-2.515, -0.0, -11.626], [-3.769, 2.179, -11.629], [-6.301, -2.177, -11.622], [-5.04, 0.005, -11.625], [-1.257, 2.182, -10.52], [-2.518, 0.0, -10.521], [-3.774, 2.183, -10.525], [-6.296, -2.178, -10.517], [-5.037, 0.003, -10.522], [-2.516, 2.908, -10.032], [-6.294, 0.729, -10.033], [-1.26, 0.729, -10.032], [-3.777, 0.728, -10.035], [-5.034, -1.45, -10.036], [-2.513, 2.91, -8.483], [-6.288, 0.729, -8.484], [-3.772, 0.728, -8.484], [-1.258, 0.728, -8.483], [-5.034, -1.452, -8.487], [-6.293, -0.726, -7.971], [-3.773, -0.727, -7.972], [-2.514, 1.457, -7.968], [-1.254, 3.635, -7.968], [-5.03, 1.457, -7.967], [-3.777, -0.725, -6.429], [-1.256, 3.634, -6.424], [-6.294, -0.726, -6.428], [-5.035, 1.453, -6.425], [-2.515, 1.456, -6.426], [-1.256, 2.181, -5.914], [-6.292, -2.179, -5.913], [-2.517, 0.001, -5.918], [-3.775, 2.182, -5.918], [-5.036, 0.0, -5.913], [-1.264, 2.177, -4.372], [-2.518, 0.001, -4.376], [-3.78, 2.18, -4.376], [-0.0, 0.002, -4.371], [-5.036, 0.003, -4.372], [-5.036, -1.451, -3.855], [-2.521, 2.909, -3.857], [-3.775, 0.728, -3.854], [-0.004, 2.907, -3.858], [-1.259, 0.725, -3.855], [-5.036, -1.454, -2.313], [-2.518, 2.907, -2.313], [-3.777, 0.727, -2.313], [0.0, 2.907, -2.313], [-1.259, 0.727, -2.313], [-3.777, -0.727, -1.799], [-1.259, 3.634, -1.799], [-2.518, 1.454, -1.799], [-5.036, 1.454, -1.799], [0.0, 1.454, -1.799], [-3.777, -0.727, -0.257], [-1.259, 3.634, -0.257], [-2.518, 1.454, -0.257], [-5.036, 1.454, -0.257], [0.0, 1.454, -0.257], [-2.518, 0.0, 0.257], [0.0, 4.361, 0.257], [-1.259, 2.18, 0.257], [-3.777, 2.18, 0.257], [-5.036, 0.0, 0.257], [-2.518, 0.0, 1.799], [0.0, 4.361, 1.799], [-1.259, 2.18, 1.799], [-3.777, 2.18, 1.799], [-5.036, 0.0, 1.799], [-1.259, 0.727, 2.313], [-5.036, -1.454, 2.313], [0.0, 2.907, 2.313], [-2.518, 2.907, 2.313], [-3.777, 0.727, 2.313], [-1.258, 0.724, 3.857], [-5.033, -1.455, 3.857], [0.002, 2.907, 3.858], [-2.518, 2.906, 3.856], [-3.775, 0.726, 3.856], [-2.515, 1.453, 4.369], [-1.258, 3.632, 4.368], [-5.033, 1.452, 4.37], [-3.775, -0.727, 4.37], [-6.293, -0.728, 4.368], [-2.516, 1.448, 5.911], [-1.26, 3.63, 5.91], [-5.036, 1.448, 5.911], [-3.778, -0.731, 5.91], [-0.0, 1.447, 5.91], [-2.519, -0.006, 6.428], [-3.776, 2.175, 6.426], [-5.037, -0.006, 6.426], [-1.257, 2.176, 6.424], [-6.294, 2.175, 6.424], [-2.521, -0.007, 7.979], [-3.775, 2.174, 7.976], [-5.036, -0.006, 7.976], [-1.26, 2.174, 7.974], [-6.294, -2.186, 7.973], [-3.778, 0.721, 8.466], [-6.296, 0.721, 8.456], [-2.517, 2.9, 8.464], [-1.259, 0.72, 8.459], [-5.035, -1.46, 8.461], [-3.776, 0.724, 9.569], [-2.514, 2.901, 9.568], [-6.299, 0.716, 9.562], [-5.04, -1.455, 9.565], [-1.26, 0.716, 9.564], [-3.827, 0.6, 12.554], [-5.925, -1.581, 12.555], [-1.729, 2.78, 12.555], [-3.827, 2.78, 12.697], [-5.926, 0.6, 12.696], [-1.728, 0.6, 12.696], [-5.925, -1.581, 14.717], [-1.729, 2.78, 14.717], [-3.827, 0.599, 14.717], [-5.925, 0.599, 14.678], [-1.729, 0.599, 14.678], [-3.827, 2.78, 14.678], [-5.925, -1.581, 16.807], [-3.827, 0.599, 16.807], [-1.729, 2.78, 16.807], [-1.729, 0.599, 16.8], [-5.925, 0.599, 16.8], [-3.827, 2.78, 16.8], [-5.925, 0.599, 18.906], [-3.827, 2.78, 18.906], [-1.729, 0.599, 18.906], [-1.729, 2.78, 18.906], [-5.925, -1.581, 18.906], [-3.827, 0.599, 18.906], [-5.925, -1.581, 21.004], [-3.827, 0.599, 21.004], [-1.729, 2.78, 21.004], [-1.729, 0.599, 21.011], [-5.925, 0.599, 21.011], [-3.827, 2.78, 21.011]]}}], "run_times": ["structure search with the learned potential PET-MAD, 5 runs (127 to 249 atoms): 855 to 1,757 s each on 16 vCPUs (AMD EPYC, Intel Xeon).", "r²SCAN relaxation in our DFT code (152 atoms): 721 s on 16 vCPUs (Intel Xeon).", "r²SCAN single point in our DFT code (152 atoms): 642 s on 16 vCPUs (Intel Xeon)."]}